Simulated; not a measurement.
{"step": "Ru(cymene)(chd)* + O* → Ru(cyclo[CH2CHCHCHCHCH])(cymene)* + OH*", "abbreviations": {"cymene": "p-cymene, C10H14", "chd": "1,3-cyclohexadiene, C6H8"}, "face": "Ru(10-11)", "about": "Part of a network of reactions for the thermal atomic layer deposition of Ru on itself. The slab was cut from the crystal at rev-vdW-DF2's lattice (a = 2.711, c = 4.276 Å), and is 6.5 Å thick, with its lowest 50% of atoms held. In rev-vdW-DF2 its surface energy is 10% above that of the lowest face that was tried, (0001). In rev-vdW-DF2's tests of this slab with Cl, CO and an adatom, a finer k-mesh than the energies' moved an energy of adsorption by up to 0.02 eV (1.0%), a wider cell (where the site was the same) by 0.008 eV (0.4%), and more held layers by 0.09 eV (4.8%), where the percentages are of those energies' mean size.", "method": "Plane-wave PAW DFT in our DFT code. rev-vdW-DF2 made the structures and vibrations, from starts that learned potentials proposed, and r²SCAN+rVV10, optB88-vdW and RPBE are single points on those structures. optB88-vdW is close kin to rev-vdW-DF2, so their agreement shows little, and RPBE has no dispersion, so it binds large fragments too weakly. A star marks what is adsorbed. Each fragment is alone in its cell on a clean face, where a film that grows is crowded and rough. Energies are electronic, with no zero-point energy unless they say so. The slab is Ru96, with its lowest 48 atoms held, in a cell of 1.59 nm² by 27.5 Å, with a dipole correction. Its k-mesh is 2×2 shifted for structures and 2×2 shifted for energies, which are extrapolated from a Gaussian smearing of 0.2 eV. Each energy had a search for lower electronic states. rev-vdW-DF2's also tested for a magnet, and the other methods have spin only where it found one. Wavenumbers are with the slab held still, so by the reduced mass the stretch of a bond to one of its atoms is too low, by up to about half where that atom is much the lighter. Reactants and products are each at their lowest found, and apart, from runs that aren't among those timed here. For a metal complex that any cycle doses, a whole silane, H2, O2, O3 and N2O, that is only among the forms in which it lands from the gas. Atoms count as bonded within 1.22 times the sum of their covalent radii plus 0.1 Å, and hollows of different stacking aren't told apart.", "search": "The learned potential PET-MAD began 18 scans and 40 guesses with the bonds half made, and refined the lowest, which it also tried at 24 other places. Another learned potential climbed from 32 copies of the lowest tops. DFT tried 3 of the lowest paths, and a lower one may exist. Moves between sites and conformers are taken to be faster than the step. One calculator jumped between all these structures, which is the likely cause of any warning on its trajectory's energy.", "known_errors": ["Against 15 barriers of small molecules on Ru, Rh, Ir and NiAl, derived from measurements (three are those of functionals that match molecular beams, one of them RPBE), the mean absolute error was 0.41 eV (46% of the mean size) in rev-vdW-DF2, 0.50 (55%) in r²SCAN+rVV10, 0.35 (39%) in optB88-vdW and 0.16 (18%) in RPBE. On average rev-vdW-DF2 put the 7 from the gas 0.56 eV (77%) too low, the 5 splittings on the surface 0.29 eV (31%) too low and the 3 recombinations 0.28 eV (22%) too high. In rev-vdW-DF2, 29 differences between them of over 0.2 eV (0.87 on average) were 58% off, and 86% had the right sign. So rev-vdW-DF2 missed our pass mark (0.2 eV and 25%, with differences under 50% off and 85% right in sign). RPBE met it. Trends between faces are barely tested. No measured case had a halogen, a precursor or a large ligand, or was on Mo or a silicide.", "In all 26 whole reactions that were checked against tabulated enthalpies (of metal halides, carbonyls and RuO₄), all four methods put the way from the gaseous precursor to the film too far uphill, by a mean 1.6 to 1.9 eV a molecule (47% to 57% of the mean size). Their spread doesn't show this error, and how it's shared among the steps is unknown.", "A random 162 steps were searched again on PET-MAD alone, about three times as hard and from another seed. In rev-vdW-DF2 its top was over 0.1 eV lower (about 14% of a typical barrier) in 24, and that much higher in 11. Only 10 of the lower ones were converged saddles that lead to the products, and those were at most 0.5 eV lower.", "As a test of the program alone, VASP made r²SCAN+rVV10 single points on the same structures for 1099 steps of smaller fragments without spin. Its barriers differed from our DFT code's by a mean 0.004 eV (0.6% of their mean size), and by at most 0.03."], "outcome": "The top is a saddle that was converged on DFT's forces, with a negative curvature along its mode. DFT relaxations from its two sides gave the structures before and after it. Those could stop at 0.05 eV/Å, so either may be a shelf and no true minimum.", "top_above_the_reactants_eV": {"r²SCAN+rVV10": 1.99, "optB88-vdW": 1.82, "RPBE": 2.13}, "reaction_energy_eV": {"rev-vdW-DF2": -2.92, "r²SCAN+rVV10": -3.26, "optB88-vdW": -2.62, "RPBE": -1.55, "range": "1.71 eV, 66% of their mean size (0.64 eV without RPBE)", "signs": "agree"}, "rates": {"about": "By transition-state theory, at kT/h over the highest in free energy of the top and the two sides, with no tunnelling, diffusion or count of equivalent paths. Where two fragments meet, a constant is per site, and is to be multiplied by both coverages. The adsorbate's atoms vibrate harmonically on a rigid slab, with imaginary modes and those under 50 cm⁻¹ raised to that, which understates the entropy of what is loosely bound.", "°C": [200, 300, 400], "forward": {"rev-vdW-DF2_zero_point_change_to_the_top_eV": -0.2, "rev-vdW-DF2_prefactor_over_the_top_at_300_°C_per_s": "5.2e+12", "log10_rate_constant_per_s": {"rev-vdW-DF2": [-5.1, -1.9, 0.3], "r²SCAN+rVV10": [-6.4, -3.0, -0.6], "optB88-vdW": [-4.6, -1.5, 0.7], "RPBE": [-7.9, -4.3, -1.7], "range": [3.3, 2.8, 2.4], "range_without_RPBE": [1.8, 1.5, 1.3]}}, "backward": {"rev-vdW-DF2_zero_point_change_to_the_top_eV": -0.04, "rev-vdW-DF2_prefactor_over_the_top_at_300_°C_per_s": "4.8e+13", "log10_rate_constant_per_s": {"rev-vdW-DF2": [-37.0, -28.1, -21.8], "r²SCAN+rVV10": [-41.9, -32.1, -25.3], "optB88-vdW": [-33.2, -25.0, -19.2], "RPBE": [-25.2, -18.4, -13.6], "range": [16.7, 13.7, 11.7], "range_without_RPBE": [8.7, 7.1, 6.1]}}}, "in_rev-vdW-DF2": {"apart": {"Ru(cymene)(chd)*": "C to 1 Ru (×4); H to 1 Ru", "O*": "O to 3 Ru", "Ru(cyclo[CH2CHCHCHCHCH])(cymene)*": "Ru to 4 Ru; C to 1 Ru (×9); C to 2 Ru (×2); H to 1 Ru", "OH*": "O to 3 Ru"}, "along_the_path": {"before": {"eV_against_the_top_on_the_structures_mesh": -1.9, "parting_C32–H34_Å": 1.1, "forming_H34–O40_Å": 6.03, "bonded": "C to 1 Ru (×4); H to 1 Ru; O to 3 Ru"}, "top": {"eV_against_the_top_on_the_structures_mesh": 0.0, "parting_C32–H34_Å": 1.41, "forming_H34–O40_Å": 1.22, "bonded": "C to 1 Ru (×6); O to 3 Ru"}, "after": {"eV_against_the_top_on_the_structures_mesh": -0.39, "parting_C32–H34_Å": 2.25, "forming_H34–O40_Å": 0.99, "bonded": "C to 1 Ru (×5); O to 3 Ru"}}, "at_the_top": {"bonds_to_the_slab_Å": {"C6–Ru(s)": [2.27], "C7–Ru(s)": [2.53], "C9–Ru(s)": [2.31], "C11–Ru(s)": [2.2], "C22–Ru(s)": [2.2], "C24–Ru(s)": [2.28], "O40–Ru(s)": [2.09, 2.1, 2.13]}, "own_bonds_Å": {"Ru1–C6": 2.4, "C2–C6": 1.51, "Ru1–C7": 2.06, "C6–C7": 1.47, "Ru1–C9": 2.22, "C7–C9": 1.47, "C9–C11": 1.47, "C11–C12": 1.53, "C12–C14": 1.52, "C12–C18": 1.54, "C11–C22": 1.48, "C6–C24": 1.45, "C22–C24": 1.46, "Ru1–C26": 2.05, "Ru1–C28": 2.22, "C26–C28": 1.44, "C28–C30": 1.42, "C30–C32": 1.4, "C32–C35": 1.52, "Ru1–C38": 2.13, "C26–C38": 1.44, "C35–C38": 1.52, "H34–O40": 1.22}, "bader_charge_e": -0.92, "bader_charges_e": {"Ru1": 0.49, "C2": 0.02, "C6": -0.15, "C7": -0.14, "C9": -0.2, "C11": -0.12, "C12": 0.08, "C14": 0.02, "C18": 0.01, "C22": -0.12, "C24": -0.13, "C26": -0.12, "C28": -0.11, "C30": -0.02, "C32": -0.14, "C35": 0.04, "C38": -0.08, "O40": -0.98}, "work_function_eV": {"clean": 5.2, "with_it": 3.91}, "d_band_centre_of_the_bonded_atoms_when_clean_eV": -1.37, "largest_move_of_a_slab_atom_Å": 0.11, "wavenumbers_cm-1": "1342i 31 42 61 80 88 97 101 107 138 144 145 184 195 205 221 226 249 265 281 284 298 300 325 338 356 377 391 405 421 443 447 477 515 538 543 554 581 611 618 636 713 750 771 779 792 822 830 834 838 862 879 886 915 924 927 935 937 964 973 975 984 985 1010 1055 1071 1074 1086 1089 1125 1126 1154 1159 1170 1202 1234 1244 1257 1271 1272 1297 1299 1323 1327 1331 1344 1352 1367 1370 1374 1390 1396 1409 1415 1419 1427 1428 1435 1507 2639 2751 2771 2831 2846 2871 2883 2919 2960 2962 2970 2973 2990 3005 3010 3020 3020 3031 3045 3064 3071", "structure_Å": "Ru1 0.00 0.00 4.15; C2 1.57 2.35 2.77; H3 1.62 3.32 2.19; H4 2.52 1.82 2.64; H5 1.48 2.67 3.83; C6 0.39 1.52 2.34; C7 0.51 0.06 2.15; H8 1.48 -0.42 1.93; C9 -0.74 -0.72 2.19; H10 -0.67 -1.81 2.27; C11 -2.05 -0.07 2.15; C12 -3.21 -0.64 2.95; H13 -4.15 -0.36 2.42; C14 -3.19 -2.15 3.12; H15 -3.04 -2.69 2.15; H16 -2.36 -2.47 3.77; H17 -4.13 -2.52 3.55; C18 -3.24 0.03 4.34; H19 -4.02 -0.41 4.98; H20 -2.26 -0.13 4.85; H21 -3.41 1.11 4.28; C22 -2.10 1.39 1.88; H23 -3.00 1.90 2.25; C24 -0.86 2.15 2.00; H25 -0.95 3.22 2.23; C26 1.00 -0.67 5.81; H27 0.91 -0.07 6.72; C28 0.10 -1.75 5.52; H29 -0.77 -1.92 6.15; C30 0.51 -2.79 4.64; H31 -0.15 -3.66 4.53; C32 1.73 -2.80 3.94; H33 2.20 -3.80 3.85; H34 1.43 -2.95 2.57; C35 2.65 -1.61 4.10; H36 3.08 -1.31 3.12; H37 3.54 -1.91 4.70; C38 1.98 -0.43 4.79; H39 2.64 0.44 4.92; O40 1.41 -3.16 1.36; Ru(s) 0.14 1.46 0.08; Ru(s) -1.68 -0.72 0.08; Ru(s) -2.51 1.78 -0.24; Ru(s) 0.39 -2.38 -0.30; Ru(s) 2.97 -2.75 0.03; Ru(s) 1.22 -4.83 0.05"}}, "notes": ["Ru(cymene)(chd)* is taken as it lands from the gas, with no full bond from its Ru to the slab. A form with one may be much lower, and may be the one in which it lands on another face.", "Whatever has over nine atoms other than H is in a wider cell than the rest. Each energy is taken against its own cell's clean slab."], "doubts": ["Some of these results are doubtful; see the notes after them."], "notes_on_the_results": {"doubts": ["Ru(cyclo[CH2CHCHCHCHCH])(cymene)* has a ring that lies on the slab, and holds its Ru by only one carbon, so it's well on the way to splitting."]}, "run_times": ["a search for a fragment's poses with the learned potential PET-MAD (135 atoms): 1,591 s on 16 vCPUs (AMD EPYC).", "a search for a step's saddles with the learned potential PET-MAD (136 atoms): 3,023 s on 16 vCPUs (AMD EPYC).", "rev-vdW-DF2 search for a saddle and its ends in our DFT code, with the learned potential PET-MAD choosing the steps, 2 runs (136 atoms): 3,295 to 4,706 s each on 16 vCPUs (AMD EPYC, Intel Xeon).", "rev-vdW-DF2 relaxation of a slab in our DFT code (96 atoms): 107 s on 16 vCPUs (Intel Xeon).", "rev-vdW-DF2 single point on a slab in our DFT code, with a search for lower electronic states, 3 runs (96 to 136 atoms): 41 to 1,094 s each on 16 vCPUs (AMD EPYC, Intel Xeon).", "r²SCAN+rVV10 single point on a slab in our DFT code, with a search for lower electronic states, 2 runs (96 to 136 atoms): 284 to 361 s each on 16 vCPUs (AMD EPYC).", "optB88-vdW single point on a slab in our DFT code, with a search for lower electronic states, 2 runs (96 to 136 atoms): 58 to 141 s each on 16 vCPUs (AMD EPYC).", "RPBE single point on a slab in our DFT code, with a search for lower electronic states, 2 runs (96 to 136 atoms): 48 to 111 s each on 16 vCPUs (AMD EPYC, Intel Xeon).", "searches for saddles and their ends with a learned potential, and not DFT (136 atoms): 49 s on one shared H100.", "rev-vdW-DF2 force constants of an adsorbate by finite differences in our DFT code, 7 runs (136 atoms): 1,271 to 4,615 s each on 16 vCPUs (AMD EPYC, Intel Xeon)."]}